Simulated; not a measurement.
{"series": "Ions by the loss of Cp from MoCpX2, in the gas", "what_changes": "the ligand X", "about": "These values are gathered from the members' own records, and the series may have further members that aren't given here. A pair of members is compared in the methods that have both. The methods disagree on it if two put it in opposite orders, each by more than any stated margin, and it's otherwise too close to tell if one is within that margin. Signs are counted likewise. A percentage is null where the mean size is within the margin. Agreement between methods doesn't show that they're right.", "quantities": [{"quantity": "the threshold at 0 K of dissociative attachment, with the electron on what is lost, in eV", "methods_and_checks": ["A threshold is the least energy that an electron has to bring for the parts at rest, with no barrier or resonance calculated, and a negative one means that the step gives out energy. Single points in PySCF, in a triple-zeta basis with diffuse functions (quadruple zeta for CCSD(T)), on ωB97X-D3(BJ) structures, with a shared spin–orbit shift and, unless the value is vertical, zero-point energy. A member may never have been made. Each ion has the lowest form that any start reached. Other isomers weren't searched for, and may lie lower. Thresholds of attachment aren't checked against measurements."], "members": [{"member": "e⁻ + MoCpH2 → MoH2 + Cp⁻ (X = H)", "ωB97M-V": 1.71, "PBE0-D3(BJ)": 1.63, "r²SCAN-D4": 1.54, "B2GP-PLYP-D3(BJ)": 1.81, "CCSD(T)": 1.78}, {"member": "e⁻ + MoCpMe2 → MoMe2 + Cp⁻ (X = Me)", "note": "The doublet of MoCpMe2 lies too close to its quartet to be sure of its spin. ", "ωB97M-V": 1.56, "PBE0-D3(BJ)": 1.45, "r²SCAN-D4": 1.33, "B2GP-PLYP-D3(BJ)": 1.62, "CCSD(T)": 1.66}, {"member": "e⁻ + MoCpF2 → MoF2 + Cp⁻ (X = F)", "note": "The methods disagree on the spin of MoCpF2: the doublet is lower in ωB97M-V, by up to 0.04 eV. The relaxed MoCpF2 is taken as the quartet in every method. ", "ωB97M-V": 1.79, "PBE0-D3(BJ)": 1.8, "r²SCAN-D4": 1.76, "B2GP-PLYP-D3(BJ)": 1.86, "CCSD(T)": 1.86}, {"member": "e⁻ + MoCpCl2 → MoCl2 + Cp⁻ (X = Cl)", "ωB97M-V": 2.01, "PBE0-D3(BJ)": 2.01, "r²SCAN-D4": 1.98, "B2GP-PLYP-D3(BJ)": 2.12, "CCSD(T)": 2.14}, {"member": "e⁻ + MoCpBr2 → MoBr2 + Cp⁻ (X = Br)", "ωB97M-V": 2.06, "PBE0-D3(BJ)": 2.06, "r²SCAN-D4": 2.02, "B2GP-PLYP-D3(BJ)": 2.19, "CCSD(T)": 2.21}, {"member": "e⁻ + MoCp(NH2)2 → Mo(NH2)2 + Cp⁻ (X = NH2, amido)", "note": "The doublet of MoCp(NH2)2 lies too close to its quartet to be sure of its spin. ", "ωB97M-V": 1.67, "PBE0-D3(BJ)": 1.6, "r²SCAN-D4": 1.56, "B2GP-PLYP-D3(BJ)": 1.73, "CCSD(T)": 1.69}, {"member": "e⁻ + MoCp(OH)2 → Mo(OH)2 + Cp⁻ (X = OH, hydroxo)", "note": "The methods disagree on the spin of MoCp(OH)2: the quartet is lower in PBE0-D3(BJ) and r²SCAN-D4, by up to 0.10 eV. The relaxed MoCp(OH)2 is taken as the doublet in every method.", "ωB97M-V": 1.82, "PBE0-D3(BJ)": 1.64, "r²SCAN-D4": 1.63, "B2GP-PLYP-D3(BJ)": 1.82, "CCSD(T)": 1.86}, {"member": "e⁻ + MoCp(OMe)2 → Mo(OMe)2 + Cp⁻ (X = OMe, methoxo)", "note": "The methods disagree on the spin of Mo(OMe)2: the quintet is lower in PBE0-D3(BJ) and r²SCAN-D4, by up to 0.38 eV. The relaxed Mo(OMe)2 is taken as the triplet in every method.", "ωB97M-V": 1.85, "PBE0-D3(BJ)": 2.06, "r²SCAN-D4": 2.12, "B2GP-PLYP-D3(BJ)": 1.88}], "agreement": {"margin": 0.05, "all methods": {"on_each_member's_sign": {"agree": 8, "disagree": 0}, "on_each_pair's_order": {"agree": 17, "disagree": 2, "too_close_to_tell": 9}}, "PBE0-D3(BJ) against ωB97M-V": {"on_each_member's_sign": {"agree": 8, "disagree": 0}, "on_each_pair's_order": {"agree": 20, "disagree": 0, "too_close_to_tell": 8}, "mean_difference": -0.0275, "mean_absolute_difference_as_percent_of_the_mean_size": 4.6, "mean_absolute_difference_in_changes_between_members_as_percent_of_their_mean_size": 64.4}, "r²SCAN-D4 against ωB97M-V": {"on_each_member's_sign": {"agree": 8, "disagree": 0}, "on_each_pair's_order": {"agree": 22, "disagree": 2, "too_close_to_tell": 4}, "mean_difference": -0.0662, "mean_absolute_difference_as_percent_of_the_mean_size": 7.4, "mean_absolute_difference_in_changes_between_members_as_percent_of_their_mean_size": 84.8}, "B2GP-PLYP-D3(BJ) against ωB97M-V": {"on_each_member's_sign": {"agree": 8, "disagree": 0}, "on_each_pair's_order": {"agree": 21, "disagree": 0, "too_close_to_tell": 7}, "mean_difference": 0.07, "mean_absolute_difference_as_percent_of_the_mean_size": 3.9, "mean_absolute_difference_in_changes_between_members_as_percent_of_their_mean_size": 25.5}, "CCSD(T) against ωB97M-V": {"on_each_member's_sign": {"agree": 7, "disagree": 0}, "on_each_pair's_order": {"agree": 17, "disagree": 0, "too_close_to_tell": 4}, "mean_difference": 0.0829, "mean_absolute_difference_as_percent_of_the_mean_size": 4.6, "mean_absolute_difference_in_changes_between_members_as_percent_of_their_mean_size": 26.2}}}, {"quantity": "the threshold at 0 K of dissociative ionisation, in eV", "methods_and_checks": ["A threshold is the least energy that an electron has to bring for the parts at rest, with no barrier or resonance calculated, and a negative one means that the step gives out energy. Single points in PySCF, in a triple-zeta basis with diffuse functions (quadruple zeta for CCSD(T)), on ωB97X-D3(BJ) structures, with a shared spin–orbit shift and, unless the value is vertical, zero-point energy. A member may never have been made. Each ion has the lowest form that any start reached. Other isomers weren't searched for, and may lie lower. The check that follows covers only the members that are marked as within it. On 16 measured thresholds of dissociative ionisation (of halomethanes, three hydrides and three carbonyls), ωB97M-V is off by a mean of 0.25 eV (2.1%), which passes the limit of 3% that was set beforehand, as do its trends."], "members": [{"member": "e⁻ + MoCpH2 → MoH2⁺ (rearranged) + Cp + 2 e⁻ (X = H)", "note": "MoH2⁺ has 1 new H–H contact at a bonding distance (0.77 Å). So this value isn't comparable with an intact ion's.", "ωB97M-V": 10.49, "PBE0-D3(BJ)": 10.47, "r²SCAN-D4": 10.55, "B2GP-PLYP-D3(BJ)": 10.6, "CCSD(T)": 10.61}, {"member": "e⁻ + MoCpMe2 → MoMe2⁺ + Cp + 2 e⁻ (X = Me)", "note": "The doublet of MoCpMe2 lies too close to its quartet to be sure of its spin. ", "ωB97M-V": 10.65, "PBE0-D3(BJ)": 10.59, "r²SCAN-D4": 10.55, "B2GP-PLYP-D3(BJ)": 10.83, "CCSD(T)": 10.96}, {"member": "e⁻ + MoCpF2 → MoF2⁺ + Cp + 2 e⁻ (X = F)", "note": "The methods disagree on the spin of MoCpF2: the doublet is lower in ωB97M-V, by up to 0.04 eV. The relaxed MoCpF2 is taken as the quartet in every method. ", "ωB97M-V": 12.24, "PBE0-D3(BJ)": 12.31, "r²SCAN-D4": 12.34, "B2GP-PLYP-D3(BJ)": 12.45, "CCSD(T)": 12.51}, {"member": "e⁻ + MoCpCl2 → MoCl2⁺ + Cp + 2 e⁻ (X = Cl)", "ωB97M-V": 12.49, "PBE0-D3(BJ)": 12.38, "r²SCAN-D4": 12.19, "B2GP-PLYP-D3(BJ)": 12.52, "CCSD(T)": 12.57}, {"member": "e⁻ + MoCpBr2 → MoBr2⁺ + Cp + 2 e⁻ (X = Br)", "ωB97M-V": 12.39, "PBE0-D3(BJ)": 12.22, "r²SCAN-D4": 12.01, "B2GP-PLYP-D3(BJ)": 12.34, "CCSD(T)": 12.45}, {"member": "e⁻ + MoCp(NH2)2 → Mo(NH2)2⁺ + Cp + 2 e⁻ (X = NH2, amido)", "note": "The doublet of MoCp(NH2)2 lies too close to its quartet to be sure of its spin. ", "ωB97M-V": 10.29, "PBE0-D3(BJ)": 10.15, "r²SCAN-D4": 10.03, "B2GP-PLYP-D3(BJ)": 10.36, "CCSD(T)": 10.4}, {"member": "e⁻ + MoCp(OH)2 → Mo(OH)2⁺ + Cp + 2 e⁻ (X = OH, hydroxo)", "note": "The methods disagree on the spin of MoCp(OH)2: the quartet is lower in PBE0-D3(BJ) and r²SCAN-D4, by up to 0.10 eV. The relaxed MoCp(OH)2 is taken as the doublet in every method.", "ωB97M-V": 10.66, "PBE0-D3(BJ)": 10.45, "r²SCAN-D4": 10.33, "B2GP-PLYP-D3(BJ)": 10.62, "CCSD(T)": 10.69}], "agreement": {"margin": 0.05, "all methods": {"on_each_member's_sign": {"agree": 7, "disagree": 0}, "on_each_pair's_order": {"agree": 16, "disagree": 3, "too_close_to_tell": 2}}, "PBE0-D3(BJ) against ωB97M-V": {"on_each_member's_sign": {"agree": 7, "disagree": 0}, "on_each_pair's_order": {"agree": 18, "disagree": 1, "too_close_to_tell": 2}, "mean_difference": -0.0914, "mean_absolute_difference_as_percent_of_the_mean_size": 1.0, "mean_absolute_difference_in_changes_between_members_as_percent_of_their_mean_size": 10.2}, "r²SCAN-D4 against ωB97M-V": {"on_each_member's_sign": {"agree": 7, "disagree": 0}, "on_each_pair's_order": {"agree": 16, "disagree": 3, "too_close_to_tell": 2}, "mean_difference": -0.173, "mean_absolute_difference_as_percent_of_the_mean_size": 1.9, "mean_absolute_difference_in_changes_between_members_as_percent_of_their_mean_size": 20.2}, "B2GP-PLYP-D3(BJ) against ωB97M-V": {"on_each_member's_sign": {"agree": 7, "disagree": 0}, "on_each_pair's_order": {"agree": 18, "disagree": 1, "too_close_to_tell": 2}, "mean_difference": 0.0729, "mean_absolute_difference_as_percent_of_the_mean_size": 0.9, "mean_absolute_difference_in_changes_between_members_as_percent_of_their_mean_size": 10.8}, "CCSD(T) against ωB97M-V": {"on_each_member's_sign": {"agree": 7, "disagree": 0}, "on_each_pair's_order": {"agree": 19, "disagree": 1, "too_close_to_tell": 1}, "mean_difference": 0.14, "mean_absolute_difference_as_percent_of_the_mean_size": 1.2, "mean_absolute_difference_in_changes_between_members_as_percent_of_their_mean_size": 10.8}}}, {"quantity": "the threshold at 0 K of dissociative attachment, with the electron on what remains, in eV", "methods_and_checks": ["A threshold is the least energy that an electron has to bring for the parts at rest, with no barrier or resonance calculated, and a negative one means that the step gives out energy. Single points in PySCF, in a triple-zeta basis with diffuse functions (quadruple zeta for CCSD(T)), on ωB97X-D3(BJ) structures, with a shared spin–orbit shift and, unless the value is vertical, zero-point energy. A member may never have been made. Each ion has the lowest form that any start reached. Other isomers weren't searched for, and may lie lower. Thresholds of attachment aren't checked against measurements."], "members": [{"member": "e⁻ + MoCpH2 → MoH2⁻ + Cp (X = H)", "ωB97M-V": 2.48, "PBE0-D3(BJ)": 2.37, "r²SCAN-D4": 2.26, "B2GP-PLYP-D3(BJ)": 2.71, "CCSD(T)": 2.52}, {"member": "e⁻ + MoCpMe2 → MoMe2⁻ + Cp (X = Me)", "note": "The methods disagree on the spin of MoMe2⁻: the quartet is lower in ωB97M-V, by up to 0.02 eV. The relaxed MoMe2⁻ is taken as the sextet in every method. The doublet of MoCpMe2 lies too close to its quartet to be sure of its spin. Its own record has more doubts.", "ωB97M-V": 2.81, "PBE0-D3(BJ)": 2.72, "r²SCAN-D4": 2.65, "B2GP-PLYP-D3(BJ)": 2.98, "CCSD(T)": 2.82}, {"member": "e⁻ + MoCpF2 → MoF2⁻ + Cp (X = F)", "note": "The methods disagree on the spin of MoCpF2: the doublet is lower in ωB97M-V, by up to 0.04 eV. The relaxed MoCpF2 is taken as the quartet in every method. Its own record has more doubts.", "ωB97M-V": 2.28, "PBE0-D3(BJ)": 2.15, "r²SCAN-D4": 2.12, "B2GP-PLYP-D3(BJ)": 2.33, "CCSD(T)": 2.24}, {"member": "e⁻ + MoCpCl2 → MoCl2⁻ + Cp (X = Cl)", "ωB97M-V": 1.44, "PBE0-D3(BJ)": 1.36, "r²SCAN-D4": 1.33, "B2GP-PLYP-D3(BJ)": 1.6, "CCSD(T)": 1.5}, {"member": "e⁻ + MoCpBr2 → MoBr2⁻ + Cp (X = Br)", "ωB97M-V": 1.26, "PBE0-D3(BJ)": 1.21, "r²SCAN-D4": 1.17, "B2GP-PLYP-D3(BJ)": 1.46, "CCSD(T)": 1.34}, {"member": "e⁻ + MoCp(NH2)2 → Mo(NH2)2⁻ + Cp (X = NH2, amido)", "note": "The doublet of MoCp(NH2)2 lies too close to its quartet to be sure of its spin. Its own record has more doubts.", "ωB97M-V": 2.91, "PBE0-D3(BJ)": 3.04, "r²SCAN-D4": 2.99, "B2GP-PLYP-D3(BJ)": 3.15, "CCSD(T)": 2.93}, {"member": "e⁻ + MoCp(OH)2 → Mo(OH)2⁻ + Cp (X = OH, hydroxo)", "note": "The methods disagree on the spin of MoCp(OH)2: the quartet is lower in PBE0-D3(BJ) and r²SCAN-D4, by up to 0.10 eV. The relaxed MoCp(OH)2 is taken as the doublet in every method. In the reference determinant of B2GP-PLYP-D3(BJ), Mo(OH)2⁻ is a mixture of spins (⟨S²⟩ is 4.06, against 3.75 for a pure quartet), which makes B2GP-PLYP-D3(BJ) less sure.", "ωB97M-V": 2.76, "PBE0-D3(BJ)": 2.78, "r²SCAN-D4": 2.79, "B2GP-PLYP-D3(BJ)": 2.93, "CCSD(T)": 2.8}], "agreement": {"margin": 0.05, "all methods": {"on_each_member's_sign": {"agree": 7, "disagree": 0}, "on_each_pair's_order": {"agree": 20, "disagree": 0, "too_close_to_tell": 1}}, "PBE0-D3(BJ) against ωB97M-V": {"on_each_member's_sign": {"agree": 7, "disagree": 0}, "on_each_pair's_order": {"agree": 20, "disagree": 0, "too_close_to_tell": 1}, "mean_difference": -0.0443, "mean_absolute_difference_as_percent_of_the_mean_size": 3.8, "mean_absolute_difference_in_changes_between_members_as_percent_of_their_mean_size": 13.2}, "r²SCAN-D4 against ωB97M-V": {"on_each_member's_sign": {"agree": 7, "disagree": 0}, "on_each_pair's_order": {"agree": 20, "disagree": 0, "too_close_to_tell": 1}, "mean_difference": -0.09, "mean_absolute_difference_as_percent_of_the_mean_size": 5.3, "mean_absolute_difference_in_changes_between_members_as_percent_of_their_mean_size": 16.5}, "B2GP-PLYP-D3(BJ) against ωB97M-V": {"on_each_member's_sign": {"agree": 7, "disagree": 0}, "on_each_pair's_order": {"agree": 20, "disagree": 0, "too_close_to_tell": 1}, "mean_difference": 0.174, "mean_absolute_difference_as_percent_of_the_mean_size": 7.7, "mean_absolute_difference_in_changes_between_members_as_percent_of_their_mean_size": 9.1}, "CCSD(T) against ωB97M-V": {"on_each_member's_sign": {"agree": 7, "disagree": 0}, "on_each_pair's_order": {"agree": 20, "disagree": 0, "too_close_to_tell": 1}, "mean_difference": 0.03, "mean_absolute_difference_as_percent_of_the_mean_size": 1.8, "mean_absolute_difference_in_changes_between_members_as_percent_of_their_mean_size": 5.9}}}]}